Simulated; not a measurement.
{"material": "amorphous Ge₄₃As₉Te₂₅Se₂₃", "family": "infrared chalcogenide glasses", "design": {"base": "Ge", "second": "As", "second_percent": 9, "third": "Se", "third_percent": 23, "fourth": "Te", "fourth_percent": 25}, "nominal_atomic_percent": {"As": 9.0, "Ge": 43.0, "Se": 23.0, "Te": 25.0}, "method": "A learned potential (a NEP) cooled 6 melts of about 100 atoms (starting temperature 1200 K) at 0.7 K/ps, under 0.3 GPa, and another, PET-MAD, annealed them. r²SCAN+rVV10 then relaxed each glass's atoms and volume at 0 K. The melts were cooled under a load, which was chosen to bring six trial glasses near their measured densities. So fast a quench leaves more disorder than a real glass has, and the composition may really crystallise or unmix. The cells were relaxed in r²SCAN+rVV10 at one k-point, without spin, first by VASP and then more tightly by our DFT code, which moved a cell's atoms by up to 0.12 Å. The density, the neighbours, the spectrum and HSE06's levels are our DFT code's, of the cells as it left them. The moduli, the formation energy and any dielectric constant are VASP's, of the cells as VASP had left them. A cell counts as relaxed if no force is over 0.15 eV/Å. A learned potential proposes how the ions follow a strain or a field, and directions in which it slides are pinned. That can leave one cell's modulus a fifth too high. The moduli are Voigt's averages, an upper bound. Neighbours are counted within 0.4 Å of the sum of their covalent radii but not across four-membered rings, and their means are over the atoms. The mean bond length averages each kind of bond's median. The formation energy is from the elements' crystals and molecules, whose runs had their own cutoff and k-meshes, with no correction. The electrons' responses are plain r²SCAN's. The spectrum is our DFT code's, of independent electrons on a 2×2×2 mesh, with the empty bands raised by HSE06's shift. Tauc's line is fitted where α is 100,000 to 400,000 per cm. The index is at 1550 nm, from that spectrum alone. The index leaves out the defects' absorption, below the Tauc gap or under 0.25 eV in r²SCAN. A nearly gapless cell's index can be a fifth from the others'. In plain r²SCAN the mean gap of the cells is 0.51 eV at Γ, but 0.28 eV on the spectrum's mesh, so a gap at Γ can overstate a cell's band gap.", "check_against_measurements": {"summary": "Against measurements on chalcogenide films and glasses, this method's mean error, and its root-mean-square error in a change, were: density 3% low and 4% (32 cases, and 1 with no value); Young's modulus 14% low and 20% (32 cases); index 7% high and 11% (18 cases); dielectric constant κ 4% high and 24% (8 cases, and 2 with no value); Tauc gap 22% low and 29% (27 cases). Over amorphous materials of all sorts, they were 1% high and 2% for 50 bond lengths, and 1% high and 13% for 53 coordination numbers. Between like materials the Tauc gap did no better than predicting no change. There were too few cases to judge dielectric constant κ. No formation energy or thermal conductivity was compared. The check didn't have our DFT code's relaxation, spectra and levels, so the errors with those are untested.", "properties": {"density": {"bar": "met", "least_change_taken_as_resolved": "10%"}, "Young's modulus": {"bar": "missed, with an error in a change of 20%, against a bar of 13% and 44% for predicting no change", "least_change_taken_as_resolved": "22%"}, "refractive index": {"bar": "missed, with an error in a change of 11%, against a bar of 3.5% and 22% for predicting no change", "least_change_taken_as_resolved": "13%"}, "mean bond length": {"bar": "missed, with an error in a change of 2.7% among films, against a bar of 2% and 22% for predicting no change", "least_change_taken_as_resolved": "4%"}, "mean coordination number": {"bar": "missed, with an error in a change of 13% (15% among films), against a bar of 10% and 69% for predicting no change", "least_change_taken_as_resolved": "17%"}}, "failed": {"Tauc gap, between like materials": "an error in a change of 29%, against a bar of 9% and 24% for predicting no change"}}, "density_g_per_cm3": {"mean": 5.098, "standard_error": 0.038, "cells": 6}, "youngs_modulus_gpa": null, "refractive_index": {"mean": 4.058, "standard_error": 0.126, "cells": 6}, "static_dielectric_constant": {"mean": 23.084, "standard_error": 4.343, "cells": 2}, "tauc_gap_ev": {"mean": 0.613, "standard_error": 0.059, "cells": 6}, "mean_coordination": {"mean": 2.943, "standard_error": 0.021, "cells": 6}, "mean_bond_length_angstrom": {"mean": 2.552, "standard_error": 0.008, "cells": 6}, "formation_energy_ev_per_atom": {"mean": -0.018, "standard_error": 0.003, "cells": 6}, "reuss_lower_bound_on_youngs_modulus_gpa": null, "neighbours": {"As": {"As": {"number": 0.63, "median_distance_angstrom": 2.493}, "Ge": {"number": 1.944, "median_distance_angstrom": 2.477}, "Se": {"number": 0.111, "median_distance_angstrom": 2.447}, "Te": {"number": 0.426, "median_distance_angstrom": 2.631}}, "Ge": {"As": {"number": 0.407, "median_distance_angstrom": 2.477}, "Ge": {"number": 0.837, "median_distance_angstrom": 2.549}, "Se": {"number": 1.155, "median_distance_angstrom": 2.436}, "Te": {"number": 1.248, "median_distance_angstrom": 2.682}}, "Se": {"As": {"number": 0.043, "median_distance_angstrom": 2.447}, "Ge": {"number": 2.159, "median_distance_angstrom": 2.436}}, "Te": {"As": {"number": 0.153, "median_distance_angstrom": 2.631}, "Ge": {"number": 2.147, "median_distance_angstrom": 2.682}, "Te": {"number": 0.04, "median_distance_angstrom": 2.806}}}, "spectrum": {"note": "Near and below the gap it includes the defect states that so fast a quench leaves. There one cell's transition can dominate, and so coarse a mesh can exaggerate it. Points that those lowest transitions dominate are left out.", "photon_energy_ev": [0.1, 1.1, 1.6, 2.1, 2.6, 3.1, 3.6], "epsilon_2": [0.0, 5.19, 8.015, 10.5, 11.539, 12.245, 12.932]}, "each_cells_hse06_gap_between_levels_at_gamma_ev": [0.75, 0.8, 0.506, 0.707, 0.761, 1.08], "hse06_shift_of_the_spectrum_ev": 0.316, "each_cells_refractive_index": [4.435, 3.971, 4.455, 3.976, 3.769, 3.758], "notes_on_the_results": {"why_null": "Values of youngs_modulus_gpa and reuss_lower_bound_on_youngs_modulus_gpa that aren't known to be sound are left out.", "remarks": ["Cell 3 gave no response to a field. As VASP had left it, its gap in r²SCAN is under 0.25 eV, which is too narrow for a finite field.", "Cell 4 gave no response to a field. As VASP had left it, its gap in r²SCAN is under 0.25 eV, which is too narrow for a finite field.", "HSE06's highest filled and lowest empty levels at Γ may be a defect's.", "HSE06's shift is how much further apart it puts the six levels on each side of the gap, on average, than r²SCAN does.", "Tauc's line is fitted to the cells' mean r²SCAN spectrum of independent electrons, raised by HSE06's shift, where α is 100,000 to 400,000 cm⁻¹.", "The cells that have a spectrum have a mean density of 5.098 g/cm³.", "These cells' mean spectrum absorbs at the index's wavelength (α is about 30,000 cm⁻¹), so that figure is the real part."]}, "run_times": ["melt and quench on a learned NEP in LAMMPS, and an anneal on PET-MAD-S 1.6, 6 runs (99 to 101 atoms): 895 to 1,108 s each on 4 vCPUs (AMD EPYC).", "r²SCAN+rVV10 relaxation in our DFT code, 6 runs (99 to 101 atoms): 61 to 238 s each on 8 vCPUs (AMD EPYC, Intel Xeon).", "r²SCAN optical spectrum and HSE06 levels in our DFT code, 6 runs (99 to 101 atoms): 109 to 265 s each on 16 vCPUs (AMD EPYC, Intel Xeon)."]}